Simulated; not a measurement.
{"subject": "A step of wet etching: the Si–N bond of Si(NHSiH₃)₂(OH)–NHSiH₃, attacked in water by F⁻ with NH₄⁺, with 3 further water molecules", "context": "The cluster is a free molecule that stands for one site of silicon nitride, with no lattice to hold it. The etchant is met in ammonium fluoride. Clusters and etchants are crossed systematically, so this needn't be a workable etch, and one step's rate isn't a film's etch rate.", "cluster_smiles": "O[Si:1](N[SiH3])(N[SiH3])[NH:2][SiH3]", "etchant_smiles": "[F-:3].[NH4+]", "numbered_atoms": "1 is the centre, 2 leaves it, and 3 or an atom like it attacks. Protons on N, O, S and halogens are free to move, so the names are of the starting forms.", "total_charge": 0, "method": {"search": "A learned potential (OrbMol-v2), with a correction for the solvent that we fitted to DFT, searched at random for the complexes, intermediates and saddles, with protons passing directly or by way of the other molecules. It kept only paths on which the named etchant breaks the named bond, though a water may bind the centre too, and which leave the cluster's other bonds whole. So an attack by another of the molecules, on another bond or on a capping group may be faster. Most of that search ran on a quicker network that we taught to copy the potential, which then refined the lowest. All structures are closed shells, so no path by way of radicals, or of the solid's own electrons and holes, was searched.", "structures_and_vibrations": "B3LYP-D4 in PySCF, in a C-PCM continuum of water with SMD's radii (but at least 2 Å for metals), then converged the lowest candidates, followed each saddle downhill to both its ends by relaxations in short steps, and gave the vibrations, by differences of its forces. Its basis is def2-SVP on H to F, and def2-TZVP on heavier atoms without the main groups' f functions, with diffuse functions on N, chalcogens and halogens. Every structure, vibration and energy here is from DFT or beyond. ", "energies": "Final energies are single points by PySCF, in the def2-TZVPD basis with density fitting, in SMD's continuum of water at 25 °C, with SMD18's radii for Br and I and at least 2 Å for each metal. Elements past Kr have def2's scalar-relativistic core potentials, and there is no other relativity, no spin–orbit coupling and no counterpoise correction. The second continuum is C-PCM, with 1.2 times the van der Waals radii (1.32 Å for H, and at least 2.4 Å for metals) and no surface tensions. The values in a vacuum are on the same structures. There most ions with two or more negative charges don't bind their last electrons, which only the basis holds in. CCSD(T) is a composite estimate of its basis limit in a vacuum, with ωB97M-V's solvation energy added: Hartree–Fock in quadruple zeta, MP2's correlation extrapolated from triple and quadruple zeta (both by PySCF), and Psi4's DLPNO-CCSD(T) less its local MP2 in triple zeta, with its normal cut-offs, but for a tight one on pairs and looser ones on triples. The bases are jun-cc-pV(n+d)Z for H, B to F and Al to Cl, cc-pwCVnZ for the d block, and aug-cc-pwCVnZ less its highest diffuse shell for the heavier p block, with core potentials from Cu on. The d block's outer cores and the heavier p block's d shells are correlated, and other cores are frozen. On 14 small reactions of ours, the local approximation was 0.014 eV (0.6% of their mean size) from canonical CCSD(T) on average, and at most 0.04 eV (3%), and bound every complex a little too weakly.", "charges_and_bond_orders": "Charges, Wiberg's bond orders (both in intrinsic atomic orbitals) and frontier levels are ωB97M-V's in SMD. Atoms are numbered by their lines in that point's own structure, and angles are in degrees.", "free_energies": "A free energy adds to each method's energy the zero-point and thermal terms of a rigid rotor and harmonic oscillator, with Grimme's free-rotor entropy for soft modes, at 1 mol/L. Each state is the lowest arrangement that was found for it, with no symmetry number or entropy of conformers, so values are for one bond. Changes of conformer and of hydrogen bonds, the moves of protons away from an intermediate's centre or within the reactants' and products' complexes, and a metal's uptake of water are all taken to be fast.", "barriers_and_rates": "The barrier is the largest rise in free energy along the path, from the separate reactants, their complex, or any intermediate that is reached before that rise's top. B3LYP-D4, with estimated thermal terms, judges which minima off the path are so reached. But where such a minimum seemed deep enough to raise the barrier, and its way in lay within about 30 kJ/mol of that top, ωB97M-V at 25 °C settles it for all methods. Every method's barrier is along the path that is lowest by ωB97M-V, which needn't be its own lowest. Rates are Eyring's, with no tunnelling or recrossing. The continuum is that of pure water at 25 °C at every temperature, which is a rough stand-in for a hot or concentrated bath, and its own entropy is counted in the energy. Bringing molecules together costs a gas's entropy here, so a barrier from the separate reactants probably grows too fast with temperature, by roughly 15 kJ/mol in 100 K, and these rates give no reliable activation energy."}, "known_errors": "These calculations missed their check against measurements, in every method. On 31 measured rates of molecules in water, ωB97M-V's barriers are 13 kJ/mol (17%) off on average, which is over a hundredfold in rate. It orders 49 of 53 clearly different pairs of molecules' rates rightly, but its differences are about as far off as the measured ones are large. Against 19 etch rates of Si, Ge and their compounds, each taken as one site's barrier, it's 27 kJ/mol (30%) off, and orders only 16 of 21 clear pairs rightly, so it doesn't predict selectivities. Its 22 activation energies are 30 kJ/mol (51%) too low on average. No molecule tested an oxidation, fluoride's attack on Si, or any bond of Si or Ge but Si–O, and nothing tested HfO₂, ZrO₂, a low-k film or any III–V compound but AlN. For Si–N bonds, ωB97M-V's barriers are 38 kJ/mol (40%) too low on average against six etch rates of silicon nitride, and they wrongly make it faster than silica in dilute HF. In our own tests, three new searches in place of the one, with an earlier and less thorough way of following them up, moved 102 barriers by 4 kJ/mol (6%) on average, 13 of them by over 10, and by at most 26. Converging and vibrating the structures again in a triple-zeta basis on every atom moved 21 smaller cases' barriers by 1.2 kJ/mol (1.4%) on average, and by at most 4. The forces leave out the grid's response. Adding it, on a finer grid, moved 34 structures' free energies by 0.3 kJ/mol on average (0.4% of a typical barrier), and by at most 3.", "separate_reactants": {"about": "The zero of every level is the cluster alone at 1 mol/L, and the etchant together with its waters at 1 mol/L, each in the continuum. That leaves out the coming together of F⁻ and NH₄⁺ from a dilute bath, whose free energy is −6 kJ/mol by ωB97M-V at 1 mol/L, from three waters round each. The etchant's waters are arranged as in a further search, for forms with fewer hydrogen bonds, whose softer vibrations lower the free energy. ", "cluster": {"centre": "Si2", "centre's_charge": 1.81, "centre's_neighbours": [{"atoms": "Si2–N7", "group": "NH(Si), which leaves", "length_ang": 1.717, "bond_order": 0.75, "charge": -1.2, "hydrogen_bonds_accepted": 0}, {"atoms": "Si2–O1", "group": "OH", "length_ang": 1.654, "bond_order": 0.74, "charge": -0.91, "hydrogen_bonds_accepted": 0, "angle_from_the_leaving_atom": 113}, {"atoms": "Si2–N3", "group": "NH(Si)", "length_ang": 1.715, "bond_order": 0.76, "charge": -1.2, "hydrogen_bonds_accepted": 0, "angle_from_the_leaving_atom": 108}, {"atoms": "Si2–N5", "group": "NH(Si)", "length_ang": 1.712, "bond_order": 0.77, "charge": -1.2, "hydrogen_bonds_accepted": 0, "angle_from_the_leaving_atom": 109}], "highest_filled_eV": -9.811, "lowest_empty_eV": 0.802}, "etchant_with_its_waters": {"molecules": "F⁻ + NH₄⁺ + 3 H₂O", "highest_filled_eV": -11.274, "imaginary_modes_counted_as_real_per_cm": ["50i", "33i", "23i", "15i"]}}, "mechanism": "associative: the centre takes a new group, and the bond breaks afterwards", "lowest_path_found": [{"point": "the reactants' complex", "molecules": "Si₄H₁₃N₃O + F⁻ + NH₄⁺ + 3 H₂O", "free_energy_at_25_C_kJ_per_mol": {"ωB97M-V": 27.3, "PBE0-D3(BJ)": 19.9, "r²SCAN-D4": 20.9, "LC-ωPBE-D3(BJ)": 27.5, "ωB97M-V in C-PCM": 26.0}, "energy_without_thermal_terms_by_ωB97M-V_kJ_per_mol": -52.1, "centre": "Si2", "centre's_charge": 1.79, "centre's_neighbours": [{"atoms": "Si2–N7", "group": "NH(Si), which leaves", "length_ang": 1.717, "bond_order": 0.76, "charge": -1.2, "hydrogen_bonds_accepted": 0}, {"atoms": "Si2–O1", "group": "OH", "length_ang": 1.646, "bond_order": 0.75, "charge": -0.91, "hydrogen_bonds_accepted": 1, "angle_from_the_leaving_atom": 112}, {"atoms": "Si2–N3", "group": "NH(Si)", "length_ang": 1.72, "bond_order": 0.76, "charge": -1.19, "hydrogen_bonds_accepted": 0, "angle_from_the_leaving_atom": 108}, {"atoms": "Si2–N5", "group": "NH(Si)", "length_ang": 1.716, "bond_order": 0.76, "charge": -1.19, "hydrogen_bonds_accepted": 0, "angle_from_the_leaving_atom": 109}]}, {"point": "saddle 1", "what": "Between the two ends of its descents, Si2–F9 forms.", "unstable_mode_per_cm": "124i", "that_mode_mostly_changes": ["Si2–F9"], "free_energy_at_25_C_kJ_per_mol": {"ωB97M-V": 55.9, "PBE0-D3(BJ)": 58.4, "r²SCAN-D4": 53.0, "LC-ωPBE-D3(BJ)": 63.3, "ωB97M-V in C-PCM": 55.1}, "energy_without_thermal_terms_by_ωB97M-V_kJ_per_mol": -32.4, "centre": "Si2", "centre's_charge": 1.76, "centre's_neighbours": [{"atoms": "Si2–N7", "group": "NH(Si), which leaves", "length_ang": 1.727, "bond_order": 0.76, "charge": -1.17, "hydrogen_bonds_accepted": 0}, {"atoms": "Si2–O1", "group": "OH", "length_ang": 1.671, "bond_order": 0.71, "charge": -0.9, "hydrogen_bonds_accepted": 0, "angle_from_the_leaving_atom": 118}, {"atoms": "Si2–N3", "group": "NH(Si)", "length_ang": 1.749, "bond_order": 0.72, "charge": -1.17, "hydrogen_bonds_accepted": 1, "angle_from_the_leaving_atom": 118}, {"atoms": "Si2–N5", "group": "NH(Si)", "length_ang": 1.769, "bond_order": 0.65, "charge": -1.19, "hydrogen_bonds_accepted": 0, "angle_from_the_leaving_atom": 100}, {"atoms": "Si2–F9", "group": "F", "length_ang": 2.172, "bond_order": 0.23, "charge": -0.66, "hydrogen_bonds_accepted": 2, "angle_from_the_leaving_atom": 83}], "other_imaginary_modes_counted_as_real_per_cm": ["15i"]}, {"point": "intermediate 1", "what": "an adduct", "molecules": "Si₄H₁₃N₃OF⁻ + NH₄⁺ + 3 H₂O", "free_energy_at_25_C_kJ_per_mol": {"ωB97M-V": 42.0, "PBE0-D3(BJ)": 44.3, "r²SCAN-D4": 36.9, "LC-ωPBE-D3(BJ)": 48.6, "ωB97M-V in C-PCM": 40.2}, "energy_without_thermal_terms_by_ωB97M-V_kJ_per_mol": -54.2, "centre": "Si2", "centre's_charge": 1.75, "centre's_neighbours": [{"atoms": "Si2–N7", "group": "NH(Si), which leaves", "length_ang": 1.764, "bond_order": 0.69, "charge": -1.16, "hydrogen_bonds_accepted": 1}, {"atoms": "Si2–O1", "group": "OH", "length_ang": 1.789, "bond_order": 0.54, "charge": -0.86, "hydrogen_bonds_accepted": 2, "angle_from_the_leaving_atom": 91}, {"atoms": "Si2–N3", "group": "NH(Si)", "length_ang": 1.745, "bond_order": 0.74, "charge": -1.17, "hydrogen_bonds_accepted": 0, "angle_from_the_leaving_atom": 119}, {"atoms": "Si2–N5", "group": "NH(Si)", "length_ang": 1.765, "bond_order": 0.71, "charge": -1.16, "hydrogen_bonds_accepted": 1, "angle_from_the_leaving_atom": 119}, {"atoms": "Si2–F9", "group": "F", "length_ang": 1.792, "bond_order": 0.39, "charge": -0.62, "hydrogen_bonds_accepted": 0, "angle_from_the_leaving_atom": 87}]}, {"point": "saddle 2", "what": "Between the two ends of its descents, H27 moves from N10 to N7.", "unstable_mode_per_cm": "988i", "that_mode_mostly_changes": ["N10–H27", "N7–H27"], "free_energy_at_25_C_kJ_per_mol": {"ωB97M-V": 56.4, "PBE0-D3(BJ)": 55.3, "r²SCAN-D4": 45.2, "LC-ωPBE-D3(BJ)": 61.9, "ωB97M-V in C-PCM": 54.1}, "energy_without_thermal_terms_by_ωB97M-V_kJ_per_mol": -23.0, "centre": "Si2", "centre's_charge": 1.77, "centre's_neighbours": [{"atoms": "Si2–N7", "group": "NH₂(Si), which leaves", "length_ang": 1.828, "bond_order": 0.57, "charge": -1.03, "hydrogen_bonds_accepted": 0}, {"atoms": "Si2–O1", "group": "OH", "length_ang": 1.779, "bond_order": 0.54, "charge": -0.86, "hydrogen_bonds_accepted": 2, "angle_from_the_leaving_atom": 89}, {"atoms": "Si2–N3", "group": "NH(Si)", "length_ang": 1.736, "bond_order": 0.76, "charge": -1.17, "hydrogen_bonds_accepted": 0, "angle_from_the_leaving_atom": 116}, {"atoms": "Si2–N5", "group": "NH(Si)", "length_ang": 1.736, "bond_order": 0.77, "charge": -1.17, "hydrogen_bonds_accepted": 0, "angle_from_the_leaving_atom": 119}, {"atoms": "Si2–F9", "group": "F", "length_ang": 1.777, "bond_order": 0.41, "charge": -0.62, "hydrogen_bonds_accepted": 0, "angle_from_the_leaving_atom": 86}], "other_changing_bonds": [{"atoms": "N7–H27", "length_ang": 1.252, "bond_order": 0.47}, {"atoms": "N10–H27", "length_ang": 1.361, "bond_order": 0.38}]}, {"point": "intermediate 2", "what": "an adduct", "molecules": "Si₄H₁₄N₃OF + NH₃ + 3 H₂O", "free_energy_at_25_C_kJ_per_mol": {"ωB97M-V": 33.0, "PBE0-D3(BJ)": 37.8, "r²SCAN-D4": 29.9, "LC-ωPBE-D3(BJ)": 43.5, "ωB97M-V in C-PCM": 23.6}, "energy_without_thermal_terms_by_ωB97M-V_kJ_per_mol": -49.6, "note": "It's the same molecule as intermediate 3, but for its conformer and any protons away from the centre, with a like group named as the one that leaves. So no saddle need be crossed between them.", "centre": "Si2", "centre's_charge": 1.78, "centre's_neighbours": [{"atoms": "Si2–N7", "group": "NH₂(Si), which leaves", "length_ang": 2.022, "bond_order": 0.41, "charge": -0.95, "hydrogen_bonds_accepted": 0}, {"atoms": "Si2–O1", "group": "OH", "length_ang": 1.675, "bond_order": 0.68, "charge": -0.9, "hydrogen_bonds_accepted": 1, "angle_from_the_leaving_atom": 86}, {"atoms": "Si2–N3", "group": "NH(Si)", "length_ang": 1.733, "bond_order": 0.76, "charge": -1.18, "hydrogen_bonds_accepted": 0, "angle_from_the_leaving_atom": 90}, {"atoms": "Si2–N5", "group": "NH(Si)", "length_ang": 1.736, "bond_order": 0.76, "charge": -1.18, "hydrogen_bonds_accepted": 0, "angle_from_the_leaving_atom": 90}, {"atoms": "Si2–F9", "group": "F", "length_ang": 1.737, "bond_order": 0.45, "charge": -0.62, "hydrogen_bonds_accepted": 0, "angle_from_the_leaving_atom": 179}]}, {"point": "saddle 3", "what": "Between the two ends of its descents, Si2–N7 breaks.", "unstable_mode_per_cm": "85i", "that_mode_mostly_changes": ["Si2–N7"], "free_energy_at_25_C_kJ_per_mol": {"ωB97M-V": 35.6, "PBE0-D3(BJ)": 40.7, "r²SCAN-D4": 30.5, "LC-ωPBE-D3(BJ)": 49.8, "ωB97M-V in C-PCM": 28.4}, "energy_without_thermal_terms_by_ωB97M-V_kJ_per_mol": -33.1, "centre": "Si2", "centre's_charge": 1.84, "centre's_neighbours": [{"atoms": "Si2–N7", "group": "NH₂(Si), which leaves", "length_ang": 2.615, "bond_order": 0.15, "charge": -0.99, "hydrogen_bonds_accepted": 0}, {"atoms": "Si2–O1", "group": "OH", "length_ang": 1.642, "bond_order": 0.74, "charge": -0.89, "hydrogen_bonds_accepted": 2, "angle_from_the_leaving_atom": 79}, {"atoms": "Si2–N3", "group": "NH(Si)", "length_ang": 1.715, "bond_order": 0.78, "charge": -1.18, "hydrogen_bonds_accepted": 0, "angle_from_the_leaving_atom": 83}, {"atoms": "Si2–N5", "group": "NH(Si)", "length_ang": 1.715, "bond_order": 0.78, "charge": -1.19, "hydrogen_bonds_accepted": 0, "angle_from_the_leaving_atom": 82}, {"atoms": "Si2–F9", "group": "F", "length_ang": 1.663, "bond_order": 0.54, "charge": -0.6, "hydrogen_bonds_accepted": 0, "angle_from_the_leaving_atom": 179}]}, {"point": "the products' complex", "molecules": "Si₃H₈N₂OF⁻ + SiH₅N + NH₄⁺ + 3 H₂O", "free_energy_at_25_C_kJ_per_mol": {"ωB97M-V": 14.3, "PBE0-D3(BJ)": 8.6, "r²SCAN-D4": 5.8, "LC-ωPBE-D3(BJ)": 20.1, "ωB97M-V in C-PCM": 8.5}, "energy_without_thermal_terms_by_ωB97M-V_kJ_per_mol": -60.8, "centre": "Si2", "centre's_charge": 1.85, "centre's_neighbours": [{"atoms": "Si2–N7", "group": "NH₂(Si), which leaves", "length_ang": 3.761, "bond_order": 0, "charge": -1.02, "hydrogen_bonds_accepted": 1}, {"atoms": "Si2–O1", "group": "O", "length_ang": 1.586, "bond_order": 0.94, "charge": -1.04, "hydrogen_bonds_accepted": 3}, {"atoms": "Si2–N3", "group": "NH(Si)", "length_ang": 1.726, "bond_order": 0.74, "charge": -1.2, "hydrogen_bonds_accepted": 1}, {"atoms": "Si2–N5", "group": "NH(Si)", "length_ang": 1.721, "bond_order": 0.75, "charge": -1.2, "hydrogen_bonds_accepted": 0}, {"atoms": "Si2–F9", "group": "F", "length_ang": 1.644, "bond_order": 0.58, "charge": -0.6, "hydrogen_bonds_accepted": 0}]}], "barrier": {"at_25_C_kJ_per_mol": {"ωB97M-V": 56.4, "PBE0-D3(BJ)": 58.4, "r²SCAN-D4": 53.0, "LC-ωPBE-D3(BJ)": 63.3, "ωB97M-V in C-PCM": 55.1}, "range_over_the_methods_kJ_per_mol": 10.3, "that_range_as_percent_of_ωB97M-V's_barrier": 18, "by_ωB97M-V_it_runs": "from the separate reactants to saddle 2", "its_parts_by_ωB97M-V_kJ_per_mol": {"energy_in_a_vacuum": -121.2, "the_continuum": 98.2, "zero_point_energy": 10.1, "thermal_enthalpy": -8.1, "minus_T_times_entropy": 77.5}, "the_same_rise_by_the_structures'_B3LYP-D4_kJ_per_mol": 72.3}, "rates": [{"celsius": 25, "barrier_by_ωB97M-V_kJ_per_mol": 56.4, "log10_of_the_rate_per_second_with_1_mol_per_L_of_etchant_with_its_parts_together": {"ωB97M-V": 2.9, "PBE0-D3(BJ)": 2.6, "r²SCAN-D4": 3.5, "LC-ωPBE-D3(BJ)": 1.7, "ωB97M-V in C-PCM": 3.1}}, {"celsius": 80, "barrier_by_ωB97M-V_kJ_per_mol": 69.8, "log10_of_the_rate_per_second_with_1_mol_per_L_of_etchant_with_its_parts_together": {"ωB97M-V": 2.5, "PBE0-D3(BJ)": 2.3, "r²SCAN-D4": 3.1, "LC-ωPBE-D3(BJ)": 1.6, "ωB97M-V in C-PCM": 2.8}}], "another_path": {"mechanism": "associative: the centre takes a new group, and the bond breaks afterwards", "points": ["the reactants' complex", "saddle 1", "intermediate 1", {"point": "saddle 4", "what": "Between the two ends of its descents, H29 moves from N10 to N5.", "unstable_mode_per_cm": "920i", "that_mode_mostly_changes": ["N10–H29", "N5–H29"], "free_energy_at_25_C_kJ_per_mol": {"ωB97M-V": 58.7, "PBE0-D3(BJ)": 57.6, "r²SCAN-D4": 47.5, "LC-ωPBE-D3(BJ)": 65.2, "ωB97M-V in C-PCM": 56.5}, "energy_without_thermal_terms_by_ωB97M-V_kJ_per_mol": -22.9, "centre": "Si2", "centre's_charge": 1.78, "centre's_neighbours": [{"atoms": "Si2–N7", "group": "NH(Si), which leaves", "length_ang": 1.736, "bond_order": 0.77, "charge": -1.17, "hydrogen_bonds_accepted": 0}, {"atoms": "Si2–O1", "group": "OH", "length_ang": 1.783, "bond_order": 0.53, "charge": -0.86, "hydrogen_bonds_accepted": 2, "angle_from_the_leaving_atom": 94}, {"atoms": "Si2–N3", "group": "NH(Si)", "length_ang": 1.736, "bond_order": 0.76, "charge": -1.17, "hydrogen_bonds_accepted": 0, "angle_from_the_leaving_atom": 125}, {"atoms": "Si2–N5", "group": "NH₂(Si)", "length_ang": 1.834, "bond_order": 0.56, "charge": -1.03, "hydrogen_bonds_accepted": 0, "angle_from_the_leaving_atom": 117}, {"atoms": "Si2–F9", "group": "F", "length_ang": 1.768, "bond_order": 0.42, "charge": -0.64, "hydrogen_bonds_accepted": 0, "angle_from_the_leaving_atom": 88}], "other_changing_bonds": [{"atoms": "N5–H29", "length_ang": 1.239, "bond_order": 0.48}, {"atoms": "N10–H29", "length_ang": 1.376, "bond_order": 0.37}]}, {"point": "intermediate 3", "what": "an adduct", "molecules": "Si₄H₁₄N₃OF + NH₃ + 3 H₂O", "free_energy_at_25_C_kJ_per_mol": {"ωB97M-V": 34.8, "PBE0-D3(BJ)": 40.9, "r²SCAN-D4": 33.5, "LC-ωPBE-D3(BJ)": 44.7, "ωB97M-V in C-PCM": 29.4}, "energy_without_thermal_terms_by_ωB97M-V_kJ_per_mol": -50.5, "note": "It's the same molecule as intermediate 2, but for its conformer and any protons away from the centre, with a like group named as the one that leaves. So no saddle need be crossed between them.", "centre": "Si2", "centre's_charge": 1.79, "centre's_neighbours": [{"atoms": "Si2–N7", "group": "NH(Si), which leaves", "length_ang": 1.752, "bond_order": 0.71, "charge": -1.17, "hydrogen_bonds_accepted": 1}, {"atoms": "Si2–O1", "group": "OH", "length_ang": 1.68, "bond_order": 0.7, "charge": -0.9, "hydrogen_bonds_accepted": 0, "angle_from_the_leaving_atom": 119}, {"atoms": "Si2–N3", "group": "NH(Si)", "length_ang": 1.726, "bond_order": 0.76, "charge": -1.19, "hydrogen_bonds_accepted": 0, "angle_from_the_leaving_atom": 121}, {"atoms": "Si2–N5", "group": "NH₂(Si)", "length_ang": 2.008, "bond_order": 0.41, "charge": -0.93, "hydrogen_bonds_accepted": 0, "angle_from_the_leaving_atom": 90}, {"atoms": "Si2–F9", "group": "F", "length_ang": 1.73, "bond_order": 0.47, "charge": -0.62, "hydrogen_bonds_accepted": 0, "angle_from_the_leaving_atom": 90}]}, "intermediate 2", "saddle 3", "the products' complex"], "barrier_at_25_C_kJ_per_mol": {"ωB97M-V": 58.7, "PBE0-D3(BJ)": 58.4, "r²SCAN-D4": 53.0, "LC-ωPBE-D3(BJ)": 65.2, "ωB97M-V in C-PCM": 56.5}}, "net_reaction": {"about": "That bond's reaction with the neutral reagent, between separate molecules in the continuum with no explicit water, each at 1 mol/L but for water, which is pure. Against eight measured equilibria, ωB97M-V's net reactions are 28 kJ/mol (109%) too favourable for the four in which HF replaces a borate's OH, and 6 (47%) off on average for the rest. Against the NBS tables (Wagman et al., J. Phys. Chem. Ref. Data 11, Suppl. 2, 1982), ωB97M-V in SMD hydrates a lone HF 14 kJ/mol (43%) too weakly, and a water 4 kJ/mol (16%) too strongly, which by itself makes the side with HF too high.", "smiles": "F + O[Si](N[SiH3])(N[SiH3])N[SiH3] >> N[SiH3] + O[Si](F)(N[SiH3])N[SiH3]", "free_energy_at_25_C_kJ_per_mol": {"ωB97M-V": -74.9, "PBE0-D3(BJ)": -68.6, "r²SCAN-D4": -79.8, "LC-ωPBE-D3(BJ)": -66.6, "CCSD(T)": -74.7, "ωB97M-V in C-PCM": -76.6}, "energy_without_thermal_terms_by_ωB97M-V_kJ_per_mol": -65.8}, "other_saddles_or_held_points": {"about": "These are the structures' own B3LYP-D4 energies, with no thermal terms, above the reactants' complex. None is on the paths above.", "list": [{"between": ["intermediate 2", "an adduct"], "is_a_saddle": true, "energy_kJ_per_mol": 39.7, "changing_bonds_ang": ["O–H 1.27", "N–H 1.24"]}, {"between": ["an adduct", "a side reaction's product"], "is_a_saddle": true, "energy_kJ_per_mol": 75.1, "changing_bonds_ang": ["Si–F 2.47", "Si–F 2.34"]}, {"between": ["the reactants' complex", "intermediate 2"], "is_a_saddle": true, "energy_kJ_per_mol": 75.1, "changing_bonds_ang": ["Si–F 2.57"]}, {"between": ["the reactants' complex", "the products' complex"], "is_a_saddle": true, "energy_kJ_per_mol": 84.1, "changing_bonds_ang": ["Si–N 1.96", "Si–F 2.29"]}, {"between": ["the reactants' complex", "intermediate 3"], "is_a_saddle": true, "energy_kJ_per_mol": 87.0, "changing_bonds_ang": ["Si–F 2.48", "N–H 1.10"]}, {"between": ["the reactants' complex", "an adduct"], "is_a_saddle": true, "energy_kJ_per_mol": 93.1, "changing_bonds_ang": ["Si–F 2.16"]}]}, "starts_in_the_search": 10427, "series": ["Si(OH)–NHSiH₃, with NHSiH₃ or OSiH₃ on the centre, in which what changes is the number of OSiH₃ groups on the centre", "Si(OH)–NHSiH₃, with OH or NHSiH₃ on the centre, in which what changes is the number of NHSiH₃ groups on the centre", "Si(NHSiH₃)₂(OH)–NHSiH₃ with each etchant"], "structures_ang": {"the separate cluster": ["O -1.642 1.956 1.097", "Si -0.668 0.777 0.466", "N 0.678 0.468 1.483", "Si 1.317 -1.089 1.892", "N -0.124 1.355 -1.051", "Si 1.510 1.366 -1.620", "N -1.495 -0.709 0.227", "Si -1.572 -1.609 -1.249", "H -2.091 1.777 1.937", "H 1.152 1.270 1.901", "H 2.598 -0.873 2.610", "H 1.571 -1.911 0.683", "H 0.411 -1.870 2.775", "H -0.816 1.770 -1.677", "H 2.138 0.027 -1.495", "H 1.485 1.760 -3.050", "H 2.373 2.328 -0.883", "H -2.014 -1.101 1.014", "H -2.256 -2.893 -0.956", "H -2.333 -0.905 -2.315", "H -0.219 -1.894 -1.790"], "the reactants' complex": ["O -0.822 0.704 -1.416", "Si -0.427 -0.643 -0.556", "N -0.114 -1.977 -1.594", "Si 1.234 -3.055 -1.502", "N -1.757 -1.041 0.452", "Si -2.466 -2.606 0.646", "N 0.967 -0.403 0.418", "Si 1.120 -0.772 2.096", "F 1.071 2.294 -1.906", "N 1.178 3.079 0.617", "O 3.135 0.711 -1.541", "O -2.850 2.177 -0.357", "O -1.283 2.483 1.877", "H -0.074 1.341 -1.661", "H -0.745 -2.120 -2.383", "H 0.996 -4.162 -2.463", "H 1.392 -3.624 -0.140", "H 2.525 -2.404 -1.858", "H -2.203 -0.283 0.969", "H -1.446 -3.634 0.972", "H -3.442 -2.524 1.762", "H -3.187 -3.074 -0.568", "H 1.804 -0.039 -0.048", "H 0.787 -2.187 2.401", "H 2.529 -0.517 2.489", "H 0.239 0.069 2.952", "H 1.140 2.798 -0.405", "H 0.279 2.835 1.097", "H 1.951 2.588 1.076", "H 1.340 4.088 0.696", "H 2.368 1.305 -1.757", "H 3.013 -0.072 -2.098", "H -2.152 1.666 -0.839", "H -2.941 3.009 -0.845", "H -1.910 2.380 1.119", "H -1.248 1.610 2.298"], "saddle 1": ["O 0.643 -0.941 -2.235", "Si -0.151 -0.544 -0.819", "N -0.475 -1.836 0.315", "Si -1.725 -3.013 0.055", "N -1.758 -0.422 -1.549", "Si -2.189 -0.494 -3.210", "N 0.010 1.063 -0.209", "Si -1.097 2.356 -0.464", "F 1.855 -0.759 -0.015", "N 1.770 -0.057 2.600", "O -1.083 -0.457 2.774", "O 2.594 2.599 1.867", "O 3.502 1.263 -0.364", "H 1.592 -1.072 -2.099", "H 0.352 -2.204 0.786", "H -1.738 -3.602 -1.310", "H -1.482 -4.116 1.022", "H -3.073 -2.456 0.325", "H -2.539 -0.252 -0.918", "H -1.477 0.513 -4.043", "H -3.648 -0.224 -3.317", "H -1.930 -1.820 -3.834", "H 0.866 1.318 0.276", "H -2.444 2.102 0.114", "H -0.528 3.548 0.223", "H -1.299 2.716 -1.893", "H 2.348 -0.544 3.291", "H 2.045 0.945 2.540", "H 0.763 -0.137 2.849", "H 1.898 -0.470 1.645", "H -1.561 0.366 2.591", "H -0.995 -0.897 1.892", "H 1.834 3.148 1.620", "H 2.929 2.226 1.013", "H 3.291 1.680 -1.212", "H 2.900 0.476 -0.306"], "intermediate 1": ["O -0.251 -0.692 -1.641", "Si -0.346 0.345 -0.186", "N 0.518 1.668 -0.926", "Si 0.983 3.151 -0.189", "N -2.110 0.317 -0.144", "Si -3.090 1.420 0.766", "N 0.561 -0.847 0.747", "Si 0.594 -0.901 2.478", "F -0.417 1.332 1.308", "N 3.242 -0.248 -0.275", "O -2.796 -2.271 0.960", "O -1.164 -3.268 -1.154", "O 2.196 -1.055 -2.735", "H -0.775 -0.363 -2.385", "H 0.815 1.538 -1.891", "H -0.149 3.996 0.271", "H 1.721 3.935 -1.220", "H 1.906 2.986 0.967", "H -2.560 -0.037 -0.988", "H -3.078 1.127 2.220", "H -2.748 2.854 0.582", "H -4.490 1.240 0.290", "H 0.633 -1.765 0.308", "H 1.199 -2.210 2.851", "H 1.449 0.162 3.061", "H -0.740 -0.837 3.131", "H 2.342 -0.384 0.249", "H 3.039 -0.490 -1.275", "H 3.556 0.724 -0.199", "H 3.967 -0.869 0.100", "H -2.474 -2.366 1.869", "H -2.525 -1.360 0.686", "H -0.814 -2.377 -1.389", "H -1.735 -3.079 -0.380", "H 1.273 -0.927 -2.383", "H 2.268 -0.446 -3.485"], "saddle 2": ["O -0.784 -0.450 -1.486", "Si -0.531 0.691 -0.145", "N 0.458 1.773 -1.076", "Si 1.256 3.197 -0.525", "N -2.225 0.917 0.156", "Si -2.955 2.019 1.263", "N 0.359 -0.631 0.753", "Si 0.223 -0.733 2.521", "F -0.203 1.708 1.275", "N 2.883 -0.298 0.164", "O 1.399 -1.826 -2.370", "O 0.546 -3.770 -0.498", "O -2.081 -2.753 -0.801", "H -1.240 -0.060 -2.247", "H 0.617 1.524 -2.050", "H 0.337 4.237 0.006", "H 1.958 3.783 -1.700", "H 2.286 2.944 0.518", "H -2.867 0.406 -0.446", "H -2.726 1.691 2.694", "H -2.532 3.430 1.063", "H -4.424 1.959 1.028", "H 0.183 -1.551 0.335", "H 0.551 -2.135 2.879", "H 1.219 0.163 3.144", "H -1.141 -0.424 2.993", "H 1.570 -0.463 0.483", "H 2.977 -0.203 -0.849", "H 3.279 0.540 0.597", "H 3.450 -1.099 0.456", "H 1.229 -2.117 -3.278", "H 0.608 -1.283 -2.122", "H 0.942 -3.176 -1.172", "H -0.410 -3.551 -0.542", "H -1.678 -1.886 -1.059", "H -2.535 -2.574 0.037"], "intermediate 2": ["O -0.620 0.924 0.317", "Si 0.378 0.046 -0.702", "N 0.543 -1.654 -0.407", "Si -0.435 -2.901 -1.086", "N 1.260 0.896 -1.933", "Si 0.717 1.183 -3.545", "N 1.849 0.428 0.631", "Si 1.769 2.060 1.373", "F -0.895 -0.267 -1.842", "N -2.477 2.468 -0.887", "O -2.273 -0.610 1.826", "O -0.720 -2.624 2.794", "O 1.752 -1.466 2.822", "H -3.307 1.939 -1.166", "H 1.234 -1.975 0.266", "H 0.041 -4.187 -0.509", "H -1.880 -2.773 -0.759", "H -0.326 -3.009 -2.564", "H 2.184 1.267 -1.726", "H 1.783 1.973 -4.222", "H -0.538 1.977 -3.618", "H 0.508 -0.054 -4.343", "H 2.767 0.252 0.207", "H 0.861 2.009 2.533", "H 3.138 2.390 1.842", "H 1.355 3.060 0.370", "H -1.332 1.486 -0.143", "H 1.785 -0.264 1.408", "H -2.805 3.257 -0.325", "H -2.079 2.859 -1.744", "H -2.905 -0.974 1.188", "H -1.658 -0.052 1.281", "H -1.064 -2.856 3.670", "H -1.324 -1.912 2.457", "H 0.856 -1.887 2.864", "H 1.855 -1.009 3.670"], "saddle 3": ["O -1.023 0.026 0.387", "Si -0.123 -0.277 -0.951", "N 0.623 -1.820 -1.019", "Si 0.291 -3.093 -2.146", "N 0.580 1.091 -1.711", "Si 0.145 1.778 -3.241", "N 1.758 0.176 0.808", "Si 3.433 -0.038 0.349", "F -1.296 -0.565 -2.094", "N -3.627 -0.087 0.225", "O -0.650 2.317 1.833", "O 0.181 1.049 4.123", "O -0.461 -1.345 2.767", "H -4.073 0.162 1.111", "H 1.333 -2.045 -0.328", "H 1.274 -4.175 -1.887", "H -1.077 -3.659 -2.003", "H 0.433 -2.642 -3.554", "H 1.327 1.581 -1.227", "H -1.249 2.293 -3.269", "H 0.276 0.805 -4.357", "H 1.070 2.912 -3.487", "H 1.445 -0.441 1.563", "H 3.702 0.848 -0.808", "H 4.399 0.289 1.430", "H 3.613 -1.457 -0.035", "H -2.068 -0.031 0.296", "H 1.523 1.128 1.100", "H -3.994 0.554 -0.483", "H -3.960 -1.022 -0.023", "H -0.152 1.592 3.366", "H -1.490 2.799 1.868", "H -0.389 1.282 4.872", "H -0.829 1.521 1.274", "H -0.241 -0.579 3.340", "H -0.703 -0.926 1.913"], "the products' complex": ["O -0.698 0.106 -1.322", "Si -1.699 -0.448 -0.224", "N -1.149 -1.915 0.501", "Si -0.015 -3.069 -0.126", "N -2.027 0.727 0.990", "Si -1.932 2.451 0.842", "N 1.067 -0.387 2.324", "Si 0.576 0.776 3.518", "F -3.141 -0.806 -0.927", "N 1.709 0.828 -0.273", "O 0.689 -1.027 -3.272", "O -1.266 2.062 -3.061", "O 3.174 -0.816 -2.144", "H 1.777 -1.056 2.625", "H -1.735 -2.277 1.257", "H 0.034 -4.210 0.821", "H -0.386 -3.581 -1.473", "H 1.336 -2.468 -0.239", "H -2.511 0.397 1.827", "H -2.856 2.989 -0.196", "H -2.299 3.048 2.148", "H -0.565 2.885 0.462", "H 0.313 -0.900 1.854", "H 1.704 0.933 4.470", "H -0.644 0.380 4.272", "H 0.305 2.088 2.882", "H 0.763 0.648 -0.716", "H 1.916 1.830 -0.255", "H 2.421 0.323 -0.834", "H 1.670 0.453 0.704", "H 0.110 -0.654 -2.544", "H 0.369 -1.929 -3.421", "H -1.990 2.580 -2.678", "H -1.087 1.345 -2.392", "H 2.314 -0.943 -2.620", "H 3.750 -0.365 -2.779"], "saddle 4": ["O -0.234 1.419 -0.519", "Si 0.995 0.502 0.392", "N 1.154 1.727 1.612", "Si 0.177 3.120 1.873", "N -0.263 -0.800 0.679", "Si -0.234 -1.689 2.219", "N 2.038 0.315 -0.983", "Si 3.508 -0.579 -1.064", "F 2.098 -0.543 1.294", "N 0.054 -2.490 -1.289", "O -2.891 1.446 0.005", "O -3.342 -1.000 -1.152", "O -1.216 -0.031 -2.762", "H -3.287 -0.141 -0.665", "H 1.832 1.528 2.346", "H 0.717 3.827 3.065", "H 0.198 4.072 0.731", "H -1.252 2.806 2.146", "H -1.207 -0.449 0.488", "H 0.143 -0.822 3.354", "H -1.614 -2.189 2.433", "H 0.681 -2.843 2.100", "H 1.736 0.749 -1.853", "H 4.042 -0.411 -2.445", "H 4.557 -0.105 -0.123", "H 3.336 -2.039 -0.838", "H -0.585 -3.289 -1.250", "H 1.006 -2.851 -1.379", "H -0.100 -1.627 -0.229", "H 0.098 2.210 -0.966", "H -2.991 1.573 0.960", "H -1.916 1.518 -0.161", "H -0.169 -1.945 -2.128", "H -4.237 -1.023 -1.521", "H -0.826 0.491 -2.027", "H -2.004 -0.439 -2.345"], "intermediate 3": ["O -0.391 -2.476 1.483", "Si -0.858 -1.072 0.686", "N -0.947 0.432 1.528", "Si -2.374 1.164 2.158", "N 1.108 -0.803 0.374", "Si 2.206 -1.065 1.780", "N -1.136 -1.143 -1.042", "Si -2.589 -1.762 -1.772", "F -2.536 -1.374 0.978", "N 2.929 0.201 -2.547", "O 1.550 2.298 1.682", "O 1.487 1.980 -1.023", "O -1.191 1.669 -1.792", "H 1.249 0.134 -0.037", "H -0.113 1.018 1.609", "H -1.972 2.483 2.717", "H -3.420 1.414 1.129", "H -3.013 0.388 3.254", "H 1.395 -1.456 -0.365", "H 1.529 -0.656 3.022", "H 3.419 -0.248 1.557", "H 2.562 -2.497 1.794", "H -0.321 -1.217 -1.650", "H -3.743 -0.855 -1.566", "H -2.324 -1.849 -3.232", "H -2.973 -3.118 -1.300", "H -1.259 0.736 -1.479", "H 3.439 0.603 -3.337", "H -1.125 -2.968 1.877", "H 3.619 -0.289 -1.972", "H 1.570 2.252 0.694", "H 1.122 3.142 1.884", "H 2.311 -0.518 -2.934", "H 2.018 1.362 -1.611", "H -1.784 2.168 -1.210", "H 0.556 1.922 -1.334"]}, "run_times": ["search by a learned potential (OrbMol-v2) plus a model of solvation (36 atoms): 941 s on 32 vCPUs (AMD EPYC).", "convergence of saddles, with the descents to their ends, by B3LYP-D4 in C-PCM water, in PySCF, 11 runs (36 atoms): 675 to 2,016 s each on 16 vCPUs (AMD EPYC, Intel Xeon).", "relaxation of the lowest candidates by B3LYP-D4 in C-PCM water, in PySCF, 5 runs (36 atoms): 534 to 630 s each on 16 vCPUs (AMD EPYC, Intel Xeon).", "vibrations by B3LYP-D4 in C-PCM water, in PySCF, 9 runs (36 atoms): 1,049 to 1,549 s each on 32 vCPUs (AMD EPYC, Intel Xeon).", "def2-TZVPD single points in PySCF, in four functionals in SMD water, and in ωB97M-V also in C-PCM and a vacuum, 11 runs (36 atoms): 787 to 1,417 s each on 8 vCPUs (AMD EPYC, Intel Xeon).", "search by a learned potential (OrbMol-v2) plus a model of solvation, 3 runs (15 to 21 atoms): 163 to 397 s each on 16 vCPUs (AMD EPYC).", "relaxation of the lowest candidates by B3LYP-D4 in C-PCM water, in PySCF (21 atoms): 268 s on 8 vCPUs (AMD EPYC).", "vibrations by B3LYP-D4 in C-PCM water, in PySCF, 2 runs (16 to 21 atoms): 175 to 590 s each on 16 vCPUs (AMD EPYC).", "relaxation of the lowest candidates by B3LYP-D4 in C-PCM water, in PySCF, 4 runs (2 to 16 atoms): 12 to 262 s each on 4 vCPUs (AMD EPYC, Intel Xeon).", "vibrations by B3LYP-D4 in C-PCM water, in PySCF, 3 runs (2 to 15 atoms): 7 to 250 s each on 4 vCPUs (AMD EPYC).", "search by a learned potential (OrbMol-v2) plus a model of solvation, 2 runs (2 to 7 atoms): 11 to 22 s each on 4 vCPUs (AMD EPYC).", "def2-TZVPD single points in PySCF, in four functionals in SMD water, and in ωB97M-V also in C-PCM and a vacuum, 5 runs (2 to 21 atoms): 11 to 274 s each on 4 vCPUs (AMD EPYC)."]}